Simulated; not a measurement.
{"formula": "Fe2Pd", "space_group": "Fd-3m", "property": "magnetic moments under pressure", "method": {"name": "r²SCAN, from cells of slightly less and more volume with the shape and atoms relaxed, at 0 K", "program": "dft", "known_error": "In our tests of r²SCAN on three strongly magnetic metals, the net moment's fall with pressure was within 12% of the measured one in two of them, but three times too small in YFe₂, and in 29 crystals whose d ln m/d ln V was 1 or more, another meta-GGA found no magnetic order in half, and typically differed by a factor of two in the rest."}, "notes": ["The remaining notes are on the crystal's structure and ground state.", "r²SCAN puts the magnetic metals Cr, Fe and Co too low in energy beside many of their compounds, so one that has been made can seem unstable, most of all where that element is among its competing phases.", "r²SCAN can give a metal moments that are too large, or that the real one lacks, and can choose the wrong order."], "structure": {"origin_choice": 2, "cell": {"a": 6.792}, "sites": [["Fe", "16c", 0, 0, 0], ["Pd", "8b", 0.375, 0.375, 0.375]], "relaxed_in": "r²SCAN", "starting_structure": "a calculated one from the Open Quantum Materials Database"}, "values": {"log_moment_slope_with_log_volume": 0.43, "hydrostatic_bulk_modulus_GPa": 173}, "ground_state": {"method": "r²SCAN", "program": "dft", "energy_above_hull_meV_per_atom": 73, "magnetic_order": "ferromagnetic"}, "notes_on_the_results": {"notes": ["With 2% less and more volume (steps of 0.02 in ln V), and the shape and atoms relaxed, in the same magnetic order, the pressure changes by +3.63 and −3.30 GPa, which is a bulk modulus of 173 GPa.", "The integral of the spin density's size, which is 2.20 μB per atom, changes by −0.87% when squeezed and by +0.86% when stretched, so d ln m/d ln V is 0.43. The net moment changes by −0.034 and +0.034 μB per formula unit."]}, "run_times": {"this_property": ["r²SCAN relaxation in a fixed cell, 3 runs (6 atoms, 10×10×10 k-mesh, spin-polarised, 1 step): 6 to 8 s each on 16 vCPUs (AMD EPYC), summing to 20 s."]}}